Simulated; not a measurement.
{"formula": "Li3PaU2S6", "space_group": "C2/m", "property": "magnetic ground state among collinear orders", "method": {"name": "r²SCAN", "program": "dft", "known_error": "On compounds of Ce, Yb and the actinides in our tests, it told rightly whether a magnet has a net moment or is an antiferromagnet in 29 of 41, and gave moments to 30 of 43 that have no magnetic order. Its competing phases and elements may have used any of our builds. Put on one zero, their energies agreed within 0.13 meV per atom in nine of ten, but about one magnetic run in fifty ended in another state."}, "notes": ["The moments are spins alone, and a site's is that within a sphere whose radius is about 0.4 of its atom's shortest bond.", "The values with spin–orbit coupling rest on a further run, with no atom moved and the spins started along c. All the others leave it out. A small change in an actinide's spin doesn't show that the coupling matters little.", "Few compounds of Pa have been made, so a missing competing phase is likelier than usual.", "A partly filled 5f shell has several states in r²SCAN, and a calculation can end in one that is up to 0.1 eV per atom above the lowest, with another gap and another ranking of the magnetic orders.", "The moments on protactinium and uranium are the spins alone, without the orbital moment, which opposes the spin and is usually as large or larger. The real moments on protactinium and uranium, and their order, may be quite different, or they may vanish.", "r²SCAN puts the filled 5f levels of protactinium and uranium too high and the empty ones too low, which can close a gap.", "r²SCAN can give a metal moments that are too large, or that the real one lacks, and can choose the wrong order."], "caution": "Some of these results are doubtful; see the notes after them.", "values": {"magnetic_order": "antiferromagnetic", "kind_of_order_is_decided_in_this_method": true, "net_moment_μB_per_formula_unit": 0.0, "site_moments_μB": {"Pa": [1.04, -1.04], "U": [2.46, -2.46]}, "with_spin_orbit": {"sizes_of_spin_moments_μB": {"Pa": 0.98, "U": 2.33}}, "without_it_on_the_same_k_points": {"sizes_of_spin_moments_μB": {"Pa": 1.04, "U": 2.46}}, "list_of_orders": [{"order": "the ground state's order (spins opposed in none of the U–U pairs at 3.88 Å, none at 6.71 Å and all at 6.75 Å)", "energy_meV_per_magnetic_atom": -12.1}, {"order": "parallel spins", "energy_meV_per_magnetic_atom": 0}, {"order": "spins opposed in 1/3 of the U–U pairs at 3.88 Å, 2/3 at 6.71 Å and none at 6.75 Å (0.7 μB on Pa)", "energy_meV_per_magnetic_atom": 71}, {"order": "spins opposed in 2/3 of the U–U pairs at 3.88 Å, 2/3 at 6.71 Å and 1/4 at 6.75 Å (0.8 μB on Pa)", "energy_meV_per_magnetic_atom": 89}, {"order": "spins opposed in all of the U–U pairs at 3.88 Å, none at 6.71 Å and half at 6.75 Å (0.8 μB on Pa)", "energy_meV_per_magnetic_atom": 114}]}, "structure": {"cell": {"a": 6.709, "b": 11.63, "c": 6.751, "beta": 109.38}, "sites": [["Li", "2a", 0, 0, 0], ["Li", "4g", 0, 0.3329, 0], ["Pa", "2d", 0, 0.5, 0.5], ["U", "4h", 0, 0.1669, 0.5], ["S", "4i", 0.2578, 0, 0.7587], ["S", "8j", 0.249, 0.1641, 0.2395]], "relaxed_in": "r²SCAN", "starting_structure": "a calculated one from the Alexandria database"}, "ground_state": {"method": "r²SCAN", "program": "dft", "energy_above_hull_meV_per_atom": 41}, "notes_on_the_results": {"notes": ["By their coarse meshes of k-points, the list's energies can be several meV off.", "Spins are parallel out to 6.71 Å, and opposed in all of the U–U pairs at 6.75 Å and in all of the Pa–U pairs at 6.75 Å. The spins form alternating (001) layers, 6.4 Å apart.", "This is the lowest state found from 15 collinear starts. The list's distances and energies, per Pa or U atom, are from rougher runs with fewer k-points, on the structure relaxed from parallel spins. With the full k-points, and relaxed only where that promised a gain, this state lies 11.6 meV per Pa or U atom below parallel spins. Relaxing this order promised next to no gain, so its structure is the one to which the parallel start relaxed. The list leaves out further states, from +91 up."]}}